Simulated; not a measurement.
{"formula": "Mn3Cr2O8", "space_group": "C2/m", "property": "a calculation that gave no result", "of": {"calculation": "magnetocrystalline anisotropy", "settings": {"functional": "r2SCAN", "self-consistent": false}}, "method": {"name": "magnetocrystalline anisotropy, for the crystal as relaxed in r²SCAN+U (U = 1.7 eV on Mn and 1 eV on Cr)", "program": "dft"}, "notes": ["The remaining notes are on the crystal's structure and ground state.", "In our tests on oxides, the gap in r²SCAN with a U missed measured ones by 0.5 eV on average, and was about as often too wide as too narrow.", "r²SCAN+U can choose the wrong magnetic order, or give one to a crystal that really has none."], "caution": "The crystal's structure or ground state is in some doubt; see the notes after the results.", "structure": {"cell": {"a": 9.319, "b": 5.73, "c": 5.111, "beta": 85.35}, "sites": [["Mn", "2a", 0, 0, 0], ["Mn", "4h", 0, 0.256, 0.5], ["Cr", "4i", 0.2772, 0, 0.9873], ["O", "4i", 0.1025, 0, 0.3048], ["O", "4i", 0.3957, 0, 0.6685], ["O", "8j", 0.1351, 0.2254, 0.857]], "relaxed_in": "r²SCAN+U (U = 1.7 eV on Mn and 1 eV on Cr)", "starting_structure": "a calculated one from the Open Quantum Materials Database"}, "ground_state": {"method": "r²SCAN+U", "program": "dft", "energy_above_hull_meV_per_atom": 56, "magnetic_order": "antiferromagnetic"}, "notes_on_the_results": {"notes": ["The anisotropy is not settled, since the spins' response to spin–orbit coupling comes out unstable. An unstable response may be the method's fault, or the calculated collinear order may be no minimum.", "The remaining notes are on the crystal's structure and ground state.", "In its magnetic order, a distortion strains the crystal by up to 0.3% and shifts atoms by up to 0.02 Å, which is averaged out in the structure that is given."]}, "run_times": {"this_calculation": ["r²SCAN single point with force-theorem magnetic anisotropy, stopped by an error, 3 runs (26 atoms, 48 k-points, spin-polarised): 68 s to 2.6 min each on 16 vCPUs (AMD EPYC), summing to 5.0 min."]}}